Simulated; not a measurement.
{"formula": "Sc5ZrRh6", "space_group": "Cmmm", "property": "Bader charges", "method": {"name": "r²SCAN, with Bader's analysis of the density", "program": "our DFT code", "known_error": "In our tests on over 100 crystals, our DFT code's and VASP's mean charges of an element differed by 0.01 e in the median, and by about 0.3 e at most, in perchlorates, where our DFT code's match a calculation with all the electrons."}, "notes": ["A Bader charge is not an oxidation state: in a salt it's usually smaller, and in an alloy it also counts how the atoms share the space.", "Our own script averages the atoms' charges, and gives any maximum of the density on a bond between two like atoms of a non-metal or metalloid to those atoms.", "Electrons between the atoms, as in an electride, count as an atom's unless the density has a maximum there."], "structure": {"cell": {"a": 4.559, "b": 13.674, "c": 6.464}, "sites": [["Sc", "2a", 0, 0, 0], ["Sc", "4i", 0, 0.3332, 0], ["Sc", "4j", 0, 0.3311, 0.5], ["Zr", "2d", 0, 0, 0.5], ["Rh", "4l", 0, 0.5, 0.2526], ["Rh", "8n", 0, 0.1653, 0.25]], "relaxed_in": "r²SCAN", "starting_structure": "a calculated one from the Alexandria database"}, "values": {"mean_charges_e": {"Sc": 1.58, "Zr": 1.63, "Rh": -1.59}, "mean_basin_volumes_Å3": {"Sc": 10.1, "Zr": 13.1, "Rh": 22.9}}, "ground_state": {"method": "r²SCAN", "program": "our DFT code", "energy_above_hull_meV_per_atom": 8, "magnetic_order": "none"}, "run_times": {"this_property": ["Our DFT code, r²SCAN single point with Bader charges (12 atoms, 432 k-points): 42 s on 4 vCPUs (AMD EPYC)."]}}